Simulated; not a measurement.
{"material": "A free film of antipolar orthorhombic (Pbca) ZrO2 with (100) faces, 3 layers of cations thick, at its crystal's own lattice, bare", "series": ["A free film of ZrO2 with faces that come from the fluorite cube's {100}, 3 layers of cations thick, at its crystal's own lattice, bare. What changes is the phase and its face.", "A free film of antipolar orthorhombic (Pbca) ZrO2 with (100) faces, at its crystal's own lattice, bare. What changes is the thickness.", "A free film of a compound in the phase antipolar orthorhombic (Pbca) with (100) faces, 3 layers of cations thick, at its crystal's own lattice, bare. What changes is the compound."], "method": "Plane-wave PAW DFT in VASP 6.6.1, with static nuclei and a 600 eV cutoff, on a neutral periodic film of Zr6O12 with 14 Å of vacuum and a dipole correction. It was cut from the crystal's r²SCAN+rVV10 structure (indexed on a cell of 10.068, 5.263 and 5.085 Å at 90.0°, 90.0° and 90.0°), with a face of 5.085 × 5.263 Å at 90.0°. Energies are on a 2×2 k-mesh that is shifted off Γ. Levels are on a 2×2 one with Γ, which can miss a band's edge, and so are HSE06's energies, as differences from r²SCAN+rVV10's. One-shot HSE06 is HSE06's energy and levels on r²SCAN+rVV10's orbitals, without self-consistency. There is no vibrational energy, substrate or electrode. The learned potential PET-MAD, with an electrostatic term of ours, relaxed 336 arrangements of a face on 1 cut between the layers of cations, with the inside held, and then 43 whole films. It also relaxed 10 starts made from the forms that like films take at another thickness or strain, in a smaller cell or in a like compound. With steps from PET-MAD, r²SCAN+rVV10 relaxed 5 structures, and this is the lowest that keeps the phase. The others ended +0.01, +0.12, +0.12 and -2.38 eV from it. No larger cell was searched, and no other phase unless this film or a like one fell into it. Every atom was free, with no symmetry. The other functionals' values are single points on that structure and on its crystal's. By our own marks, a film keeps its phase if at most a twentieth of its middle layers' bonds break, as few are new, and as vectors they lie within 0.35 Å of the crystal's on average. A bond that moves by over 1.2 Å counts as broken.", "known_errors": ["r²SCAN+rVV10's bare surface energies, as means over Wulff shapes, against 17 measured on oxides, nearly all by calorimetry on powders: 28% off on average (our mark is 25%), and 7 are too large in size; the changes between them are 79% off (mark 50%), and 37 of 49 go the right way. This missed our marks. The measurements disagree too: monoclinic ZrO2 has 3.45 J/m² by its heat of solution (Radha et al., 2009), and 1.93 by that of adsorbing water (Drazin and Castro, 2015).", "r²SCAN+rVV10's shifts of the outer atoms, against 18 from diffraction on TiO2, Al2O3, MgO and ZnO: 64% off on average (our mark is 40%), and 12 are too large in size; 16 of 18 have the right sign. This missed our marks.", "The crystals' ionisation energies in HSE06, one-shot or self-consistent, against 9 from photoemission on oxides and GaN: 7% off on average (our mark is 10%), and 3 are too large in size; the changes between them are 71% off (mark 50%), and 24 of 27 go the right way. This missed our marks.", "A search with twice the effort, from another seed, found a lower form, by over 0.02 J/m², in 0 of 40 bare films that keep their phase. The largest gain was 0.00 J/m², or 0% of their mean surface energy.", "The records give the forms so found, but a film with no such start may have missed as much.", "In PBEsol, Quantum ESPRESSO's energies for each area differ from VASP's by 1.1% on average, in 82 of our bare films.", "On average over the 319 of our bare ZrO2 films that had both, one-shot HSE06 differs from self-consistent HSE06 by 0.2% in the energy for each area, +0.05 eV (+0.6%) in the ionisation energy and +0.12 eV (+2.4%) in the gap."], "doubts": ["Some of these results are doubtful; see the notes after them."], "thickness_at_the_crystal's_density_nm": 0.76, "r²SCAN+rVV10_phase": "Of the 28 bonds that its middle has as cut, it has broken 0, and it has made 0 new. As vectors they lie 0.30 Å from the crystal's. The coordination there is 6.6. So it keeps its phase. It is only metastable, as another film that was found lies 2.38 eV a cell (397 meV per cation) lower in r²SCAN+rVV10, at the same lattice. Of the 28 bonds that that one's middle has as cut, it has broken 12, and it has made 3 new. As vectors they lie 0.90 Å from the crystal's. The coordination there is 5.6. So it has left its phase, as it was cut. Of the compound's crystals that we calculated, each turned and strained to fit, the nearest to its middle is tetragonal (P4₂/nmc), with the atoms a root-mean-square 0.27 Å off, and the next is cubic P-43m (the rhombohedral R3m phase before any strain), at 0.36 Å. That is no close fit.", "energies": {"about": "The film's energy over that of its crystal, for the area of its two faces, so it's their mean.", "surface_energy_J_per_m2": {"r²SCAN+rVV10": 2.406, "r²SCAN": 2.16, "PBEsol": 2.012, "LDA": 2.266, "one-shot HSE06": 2.029, "HSE06": 2.026, "spread_as_percent_of_the_main_value": 16}, "the_compound's_usual_phase": "monoclinic (P2₁/c)", "the_film's_energy_over_that_phase's_crystal_meV_per_cation": {"r²SCAN+rVV10": 1360.8, "r²SCAN": 1242.6, "PBEsol": 1161.2, "LDA": 1288.2, "one-shot HSE06": 1184.5, "HSE06": 1183.1}, "its_own_crystal's_part_of_that_meV_per_cation": {"r²SCAN+rVV10": 21.0, "r²SCAN": 39.8, "PBEsol": 41.0, "LDA": 26.4, "one-shot HSE06": 54.5, "HSE06": 55.1}}, "r²SCAN+rVV10_stress": {"about": "The film's stress beyond its crystal's, as the mean of its two faces. It's positive where a face would shrink, and x is along the cell's first axis.", "surface_stress_N_per_m": {"xx": -1.12, "yy": -0.62, "xy": 0.46}}, "levels_eV": {"the_top's_vacuum_over_the_bottom's": {"r²SCAN+rVV10": -0.34, "r²SCAN": -0.34, "PBEsol": -0.32, "LDA": -0.32, "HSE06": -0.37}, "about_the_edges": "Against the vacuum beside each face. The film's own edges are its last filled and first empty levels, wherever in the film they lie. The crystal's edges are those of the bulk, placed by the mean potential at the middle layers' cations, so they leave out surface states and confinement.", "the_film's_own_edges": {"r²SCAN+rVV10": {"top": {"ionisation_energy": 7.01, "electron_affinity": 3.27}, "bottom": {"ionisation_energy": 7.35, "electron_affinity": 3.61}, "gap": 3.74}, "one-shot HSE06": {"top": {"ionisation_energy": 7.76, "electron_affinity": 2.86}, "bottom": {"ionisation_energy": 8.1, "electron_affinity": 3.2}, "gap": 4.9}, "HSE06": {"top": {"ionisation_energy": 7.72, "electron_affinity": 2.93}, "bottom": {"ionisation_energy": 8.09, "electron_affinity": 3.3}, "gap": 4.78}}, "the_crystal's_edges": {"r²SCAN+rVV10": {"top": {"ionisation_energy": 7.58, "electron_affinity": 3.23}, "bottom": {"ionisation_energy": 7.92, "electron_affinity": 3.57}, "gap": 4.35}, "one-shot HSE06": {"top": {"ionisation_energy": 8.34, "electron_affinity": 2.77}, "bottom": {"ionisation_energy": 8.68, "electron_affinity": 3.11}, "gap": 5.57}, "HSE06": {"top": {"ionisation_energy": 8.33, "electron_affinity": 2.85}, "bottom": {"ionisation_energy": 8.7, "electron_affinity": 3.22}, "gap": 5.48}}}, "r²SCAN+rVV10_structure": {"about": "Coordinations are Hoppe's effective ones, with their weighted bond lengths. An anion's charge is Bader's, with its hydrogens'. A face's anions are those down to 1.2 Å under its outer layer of cations.", "space_group_within_0.05_A": "P1", "its_cut_leaves_two_like_faces": false, "the_crystal": {"coordination": 6.8, "bond_A": 2.151, "bader_charge_e": 2.68, "anions": ["8 O on 3 cations at 2.12 Å, -1.33 e", "8 O on 4 cations at 2.19 Å, -1.35 e"]}, "layers_of_cations_from_the_top": {"coordination": [5.2, 6.6, 4.4], "bond_A": [2.082, 2.138, 2.021], "bader_charge_e": [2.58, 2.66, 2.57]}, "spacings_between_them_A": [2.326, 2.657], "their_changes_from_the_crystal's_percent": [0.1, -1.9], "each_face's_anions_and_any_foreign_ones_inside": {"top": ["2 O on 2 cations at 1.99 Å, -1.23 e", "2 O on 4 cations at 2.25 Å, -1.37 e"], "bottom": ["2 O on 2 cations at 1.97 Å, -1.21 e", "1 O on 3 cations at 2.19 Å, -1.36 e"]}, "cell_A": [[5.085, 0.0, 0.0], [0.0, 5.263, 0.0], [0.0, 0.0, 21.2]], "fractional_positions": {"O": "0.5875 0.3468 0.6699; 0.0943 0.1512 0.6636; 0.5073 0.7752 0.5822; 0.0027 0.7256 0.5767; 0.4936 0.2588 0.5553; 0.9883 0.2514 0.5499; 0.4199 0.6680 0.4630; 0.9151 0.8575 0.4575; 0.3818 0.1747 0.4435; 0.8850 0.3745 0.4175; 0.3737 0.7944 0.3433; 0.4937 0.2854 0.3301", "Zr": "0.2682 0.4422 0.6204; 0.7563 0.0734 0.6203; 0.2449 0.9575 0.5177; 0.7654 0.5408 0.5036; 0.6302 0.0175 0.3857; 0.2572 0.4808 0.3849"}}, "notes_on_the_results": {"doubts": ["Any faces with which it leaves its phase are passed over, so its faces needn't be those that it has at other thicknesses.", "It may be partway to the polar orthorhombic (Pca2₁) phase, whose crystal, turned and evenly strained, fits its middle better than its own does: the atoms are a root-mean-square 0.24 Å off, against 0.26.", "No barrier towards the lower film was calculated, so this one may only rest on a shoulder on the way there."]}, "run_times": ["a crystal's r²SCAN+rVV10 relaxation in VASP, with steps from PET-MAD, 10 runs (12 to 24 atoms): 274 to 1,537 s each on 16 vCPUs (AMD EPYC, Intel Xeon).", "a search of the faces with the learned potential PET-MAD, 2 runs (18 atoms): 211 to 328 s each on 16 vCPUs (AMD EPYC, Intel Xeon).", "a film's r²SCAN+rVV10 relaxation in VASP, with steps from PET-MAD, 5 runs (18 atoms): 228 to 502 s each on 8 vCPUs (AMD EPYC, Intel Xeon).", "relaxations with the learned potential PET-MAD, 3 runs (18 atoms): 30 to 44 s each on 8 vCPUs (AMD EPYC, Intel Xeon).", "a film's single points in VASP, in r²SCAN+rVV10, r²SCAN, PBEsol and the LDA, with Bader's charges by critic2 (18 atoms): 311 s on 8 vCPUs (AMD EPYC).", "a film's one-shot HSE06 single point in VASP, after one in r²SCAN+rVV10 (18 atoms): 142 s on 16 vCPUs (AMD EPYC).", "a film's HSE06 single point in VASP, after one in r²SCAN+rVV10 (18 atoms): 485 s on 16 vCPUs (Intel Xeon).", "a crystal's single points in VASP, in r²SCAN+rVV10, r²SCAN, PBEsol and the LDA, with Bader's charges by critic2 (24 atoms): 333 s on 8 vCPUs (AMD EPYC).", "a crystal's one-shot HSE06 single point in VASP, after one in r²SCAN+rVV10, 2 runs (24 atoms): 216 to 330 s each on 16 vCPUs (AMD EPYC).", "a crystal's HSE06 single point in VASP, after one in r²SCAN+rVV10, 3 runs (12 to 24 atoms): 1,148 to 4,087 s each on 32 vCPUs (AMD EPYC).", "a crystal's single points in VASP, in r²SCAN+rVV10, r²SCAN, PBEsol and the LDA, with Bader's charges by critic2, 2 runs (12 to 24 atoms): 179 to 523 s each on 16 vCPUs (AMD EPYC).", "a crystal's one-shot HSE06 single point in VASP, after one in r²SCAN+rVV10 (12 atoms): 197 s on 8 vCPUs (AMD EPYC).", "a crystal's r²SCAN+rVV10 relaxation in VASP, with steps from PET-MAD, 2 runs (12 atoms): 330 to 446 s each on 8 vCPUs (Intel Xeon)."]}